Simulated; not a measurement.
{"material": "amorphous SiO₂/largely crystalline HfO₂ with an oxide layer of 75% Al and 25% Te", "family": "dipole layers between amorphous silica and largely crystalline hafnia", "design": {"dopant": "Al", "codopant": "Te", "share": 25}, "added_cations_1e14_per_cm2": {"Al": 5.44, "Te": 1.81}, "method": "Learned potentials made this structure. NEP89 quenched the two films, and PET-MAD relaxed them, and then, with every mass set to 25 u, melted the middle of the stack at 5000 K, held it at 3200 K for 4.5 ps, cooled it to 1400 K in 9 ps and then to 100 K, and relaxed it. r²SCAN at 500 eV (PAW, Γ point, dipole correction) then relaxed it for up to 12 steps, towards 0.12 eV/Å. Atoms tagged 0 stayed where the potentials put them, and those tagged 2 moved as one body. The undoped stacks' and crystalline oxides' values were calculated beforehand in the DFT code, with the same PAW files. A threshold shift is the vacuum step of a blank, which is the same stack with a layer of HfO₂, less this stack's.", "check_against_measurements": "This method missed its check: for six elements, differences between mean shifts were 0.32 V off, where 0.25 was allowed and predicting no change gives 0.44. That supports a large change's direction, and not its size. The other quantities are unchecked. Measured with Al alone, in other stacks: +40 mV for each 10¹⁴/cm² (Suarez-Segovia et al., IEEE Electron Device Letters), and +0.12 V for 0.56 nm of its oxide (Zheng et al., IEEE Transactions on Electron Devices, 2022). No measured shift was compared for Te.", "limits": "There is no silicon channel, gate metal or fixed charge, and the layer was put at the interface by hand. The potentials have no explicit long-range electrostatics. PET-MAD's energies favour large dipoles more than r²SCAN's do, so it probably exaggerates differences between layers. The slab's free faces can set its gap. The melt's height is fixed by an assumed volume for each oxide, which the added thickness mostly repeats.", "note": "This is one small glass. Its step scatters from glass to glass by 0.6 to 1.2 V, depending on the layer, so only the mean of many is a prediction. A state's shares are as the DFT code divides it among the atoms, and another division would give other shares.", "zero_of_the_shifts": "The blank only adds HfO₂ to HfO₂, which should shift nothing, yet its vacuum step lies 0.26 ± 0.05 V from that of the stack with no layer, for an unknown cause. So the zero of these shifts is unsure by about that much, and those from the blank were mostly more negative than the measured ones. This layer's mean shift is negative from the blank and positive from the stack with no layer, so the calculation doesn't show which way it moves a threshold.", "threshold_shift_of_all_cells_V": {"mean": -0.056, "standard_error": 0.079, "cells": 127, "mean_from_the_stack_with_no_layer": 0.21}, "r2SCAN": {"vacuum_step_hafnia_less_silica_eV": -1.68, "slab_gap_eV": 3.705, "highest_filled_state_shares": {"Si": 0.01, "O": 0.85, "Hf": 0.02, "Al": 0.02, "Te": 0.1}, "lowest_empty_state_shares": {"Si": 0.04, "O": 0.45, "Hf": 0.01, "Al": 0.0, "Te": 0.5}, "threshold_shift_V": 0.064, "largest_force_left_eV_per_angstrom": 0.039, "dopants": {"Al": {"effective_coordination_number": 4.17, "oxygen_bond_angstrom": 1.79, "share_of_its_oxygens_on_Si": 0.26, "share_of_its_oxygens_on_Hf": 0.74}, "Te": {"effective_coordination_number": 3.53, "oxygen_bond_angstrom": 1.944, "share_of_its_oxygens_on_Si": 0.38, "share_of_its_oxygens_on_Hf": 0.62}}, "Si_O_Si_bridges": 42, "oxygens_on_one_Si": 12, "O_O_bonds": 0}, "structure_from_the_learned_potentials": {"cell_angstrom": [10.5, 10.5, 29.0], "elements": "Si O Si O O O O O O Si O O O O Si Si O Si O Si O O O O Si O Si Si O O Si O O Si Si Si O O O Si O Si O O O Si Si Si Si O O O O O O O O O O O Si Si O O Si O O Si O O O O Hf O O O O O O O O O O O Hf Hf Hf O Hf O O O O O Hf Hf O O Hf O Hf O O O Hf O O O O Hf Hf O O Hf O O O O Hf Hf O O Hf Hf O O Hf O O Hf O O O Hf Hf O O O Hf O Hf O Hf O O O Al Al O O Al O O Al O Te O Al O O O Te Al O O", "tags": "111010101100101011100001100001100000100110101101111001101110001000011100111121222112111212221112212122221211222122212111211211122111122112212222111111111111111111111", "positions_angstrom": [[6.006, 1.992, 13.849], [0.071, 0.945, 10.561], [2.39, 8.716, 11.657], [9.895, 1.526, 6.303], [5.005, 5.263, 11.92], [2.95, 8.216, 5.581], [1.732, 7.212, 11.718], [3.954, 6.67, 9.005], [7.063, 6.36, 13.862], [0.337, 0.508, 12.132], [7.539, 0.433, 5.534], [5.524, 9.154, 5.506], [9.002, 8.135, 13.479], [8.316, 4.594, 7.946], [8.889, 0.767, 14.53], [4.426, 3.384, 8.828], [1.423, 1.478, 12.83], [7.11, 5.0, 8.995], [1.936, 2.677, 10.594], [0.412, 2.685, 6.846], [1.203, 8.597, 7.492], [1.874, 0.763, 8.47], [1.94, 2.366, 6.429], [7.075, 6.66, 9.057], [6.984, 7.963, 10.066], [10.326, 4.081, 6.281], [7.068, 9.426, 5.976], [8.041, 10.284, 8.575], [0.317, 2.795, 8.474], [5.445, 8.443, 10.151], [1.923, 2.906, 12.247], [9.375, 7.399, 7.526], [2.1, 6.208, 7.075], [9.219, 7.242, 5.909], [4.06, 9.236, 6.235], [2.875, 1.327, 7.28], [0.816, 3.992, 12.738], [3.12, 4.274, 8.5], [8.546, 5.795, 5.584], [7.57, 7.619, 13.015], [7.482, 1.526, 14.266], [1.636, 7.568, 6.302], [7.508, 7.369, 11.447], [5.764, 4.244, 8.475], [7.143, 4.406, 10.527], [5.784, 3.966, 11.355], [8.265, 1.59, 6.411], [4.147, 8.259, 9.246], [0.56, 6.755, 10.582], [6.168, 3.082, 12.679], [8.469, 9.92, 15.382], [0.289, 7.352, 5.376], [3.415, 0.221, 6.236], [10.086, 6.048, 11.603], [2.937, 8.903, 10.148], [9.588, 9.929, 8.24], [6.413, 8.829, 13.275], [3.627, 8.862, 12.716], [7.742, 9.452, 9.946], [7.849, 1.303, 7.99], [10.303, 8.498, 8.289], [2.657, 5.803, 8.549], [1.382, 5.863, 9.538], [7.112, 9.356, 7.608], [8.732, 4.411, 6.402], [4.313, 8.902, 7.786], [8.168, 8.371, 5.374], [1.053, 1.788, 9.536], [9.516, 0.413, 13.043], [10.463, 8.04, 9.826], [4.19, 2.051, 7.926], [7.878, 3.098, 5.91], [0.699, 5.832, 13.28], [7.877, 7.657, 16.19], [4.103, 1.36, 17.756], [10.2, 6.413, 14.976], [0.8, 4.21, 23.625], [6.266, 2.999, 17.744], [4.302, 4.21, 23.625], [0.801, 9.459, 23.625], [9.553, 1.8, 21.616], [1.307, 1.328, 17.434], [4.15, 3.135, 19.706], [7.801, 9.458, 23.624], [7.798, 9.401, 17.354], [0.697, 9.898, 17.775], [2.608, 7.728, 19.519], [4.303, 9.458, 23.625], [2.523, 1.595, 19.279], [6.052, 9.776, 21.805], [6.05, 1.803, 21.616], [9.553, 9.775, 21.804], [7.703, 3.08, 19.829], [2.68, 9.616, 18.414], [9.7, 6.913, 19.487], [2.551, 8.308, 23.196], [4.298, 7.018, 23.563], [0.722, 0.665, 19.926], [9.552, 3.059, 23.198], [6.338, 5.8, 17.887], [4.302, 5.643, 22.095], [7.804, 4.209, 23.626], [7.804, 7.017, 23.566], [4.303, 1.769, 23.572], [7.843, 4.349, 18.261], [2.551, 4.528, 21.807], [4.631, 8.378, 19.247], [2.654, 6.46, 18.024], [9.553, 4.523, 21.803], [6.052, 3.058, 23.199], [9.553, 8.308, 23.196], [4.748, 7.197, 16.144], [0.802, 7.017, 23.569], [4.303, 0.396, 22.1], [2.546, 7.054, 21.611], [5.996, 10.016, 17.546], [0.803, 1.768, 23.571], [4.812, 5.012, 14.91], [6.598, 6.093, 15.75], [9.267, 1.61, 19.501], [2.554, 1.806, 21.617], [4.415, 0.501, 19.993], [6.132, 7.021, 19.461], [2.552, 3.06, 23.2], [1.01, 5.938, 19.999], [7.878, 8.125, 18.965], [2.895, 4.648, 19.121], [6.053, 4.526, 21.807], [6.053, 7.051, 21.613], [5.905, 2.026, 19.537], [4.254, 5.953, 20.024], [0.596, 4.079, 16.102], [3.728, 4.205, 17.203], [7.803, 0.393, 22.098], [0.801, 5.645, 22.095], [7.583, 0.601, 19.955], [9.387, 2.871, 17.925], [7.802, 1.767, 23.567], [0.803, 0.396, 22.099], [5.146, 2.306, 15.16], [7.804, 5.642, 22.096], [9.555, 7.051, 21.613], [6.052, 8.308, 23.195], [2.553, 9.78, 21.808], [9.529, 5.73, 17.922], [8.059, 4.724, 16.132], [9.377, 8.151, 15.195], [0.164, 2.498, 16.664], [7.867, 5.768, 19.982], [0.592, 8.372, 19.201], [4.458, 10.035, 18.428], [4.785, 3.065, 10.39], [5.191, 0.7, 13.104], [4.78, 2.712, 16.798], [2.651, 5.926, 13.77], [4.866, 9.568, 13.959], [1.136, 9.597, 12.078], [9.817, 5.218, 16.229], [0.119, 8.765, 16.316], [1.533, 3.271, 19.227], [9.294, 0.068, 18.083], [3.362, 5.88, 16.026], [4.004, 4.872, 13.277], [3.318, 3.324, 12.882], [9.929, 1.594, 15.385]]}, "structure_after_r2SCAN": {"cell_angstrom": [10.5, 10.5, 29.0], "elements": "Si O Si O O O O O O Si O O O O Si Si O Si O Si O O O O Si O Si Si O O Si O O Si Si Si O O O Si O Si O O O Si Si Si Si O O O O O O O O O O O Si Si O O Si O O Si O O O O Hf O O O O O O O O O O O Hf Hf Hf O Hf O O O O O Hf Hf O O Hf O Hf O O O Hf O O O O Hf Hf O O Hf O O O O Hf Hf O O Hf Hf O O Hf O O Hf O O O Hf Hf O O O Hf O Hf O Hf O O O Al Al O O Al O O Al O Te O Al O O O Te Al O O", "tags": "111010101100101011100001100001100000100110101101111001101110001000011100111121222112111212221112212122221211222122212111211211122111122112212222111111111111111111111", "positions_angstrom": [[6.068, 1.853, 13.753], [0.099, 0.915, 10.546], [2.454, 8.67, 11.637], [9.895, 1.526, 6.303], [5.094, 5.173, 11.881], [2.95, 8.216, 5.581], [1.758, 7.182, 11.69], [3.954, 6.67, 9.005], [7.16, 6.267, 13.786], [0.39, 0.454, 12.1], [7.539, 0.433, 5.534], [5.524, 9.154, 5.506], [9.117, 8.013, 13.421], [8.316, 4.594, 7.946], [8.946, 0.622, 14.47], [4.426, 3.384, 8.828], [1.449, 1.437, 12.812], [7.114, 4.99, 8.985], [1.982, 2.635, 10.566], [0.412, 2.685, 6.846], [1.203, 8.597, 7.492], [1.874, 0.763, 8.47], [1.94, 2.366, 6.429], [7.064, 6.646, 9.032], [7.007, 7.951, 10.041], [10.326, 4.081, 6.281], [7.068, 9.426, 5.976], [8.041, 10.284, 8.575], [0.317, 2.795, 8.474], [5.47, 8.428, 10.147], [1.979, 2.844, 12.214], [9.375, 7.399, 7.526], [2.1, 6.208, 7.075], [9.219, 7.242, 5.909], [4.06, 9.236, 6.235], [2.875, 1.327, 7.28], [0.878, 3.94, 12.681], [3.12, 4.274, 8.5], [8.546, 5.795, 5.584], [7.669, 7.537, 12.957], [7.514, 1.329, 14.209], [1.636, 7.568, 6.302], [7.581, 7.33, 11.387], [5.764, 4.244, 8.475], [7.206, 4.344, 10.488], [5.862, 3.877, 11.314], [8.265, 1.59, 6.411], [4.174, 8.251, 9.239], [0.563, 6.748, 10.566], [6.273, 2.949, 12.598], [8.589, 9.766, 15.333], [0.289, 7.352, 5.376], [3.415, 0.221, 6.236], [10.115, 6.002, 11.576], [2.964, 8.896, 10.127], [9.588, 9.929, 8.24], [6.516, 8.748, 13.247], [3.705, 8.75, 12.687], [7.746, 9.453, 9.942], [7.849, 1.303, 7.99], [10.303, 8.498, 8.289], [2.657, 5.803, 8.549], [1.381, 5.859, 9.524], [7.112, 9.356, 7.608], [8.732, 4.411, 6.402], [4.313, 8.902, 7.786], [8.168, 8.371, 5.374], [1.059, 1.777, 9.524], [9.561, 0.294, 12.982], [10.469, 8.043, 9.828], [4.19, 2.051, 7.926], [7.878, 3.098, 5.91], [0.789, 5.77, 13.213], [8.007, 7.488, 16.131], [4.241, 1.161, 17.646], [10.302, 6.272, 14.926], [0.985, 3.985, 23.511], [6.412, 2.798, 17.637], [4.487, 3.985, 23.511], [0.986, 9.234, 23.512], [9.738, 1.576, 21.502], [1.453, 1.122, 17.305], [4.312, 2.921, 19.595], [7.986, 9.233, 23.511], [7.951, 9.228, 17.293], [0.865, 9.699, 17.682], [2.787, 7.537, 19.427], [4.488, 9.233, 23.512], [2.7, 1.39, 19.166], [6.237, 9.551, 21.692], [6.235, 1.578, 21.502], [9.738, 9.55, 21.691], [7.864, 2.866, 19.724], [2.856, 9.409, 18.299], [9.873, 6.701, 19.375], [2.736, 8.083, 23.082], [4.483, 6.793, 23.449], [0.906, 0.439, 19.814], [9.738, 2.834, 23.084], [6.502, 5.59, 17.793], [4.487, 5.418, 21.981], [7.989, 3.984, 23.512], [7.989, 6.792, 23.452], [4.488, 1.544, 23.459], [8.003, 4.138, 18.156], [2.736, 4.302, 21.693], [4.808, 8.172, 19.145], [2.824, 6.271, 17.948], [9.738, 4.298, 21.689], [6.237, 2.833, 23.085], [9.738, 8.082, 23.083], [4.898, 7.019, 16.129], [0.987, 6.792, 23.456], [4.488, 0.171, 21.986], [2.731, 6.829, 21.498], [6.162, 9.866, 17.472], [0.988, 1.543, 23.458], [4.922, 4.88, 14.825], [6.738, 5.92, 15.663], [9.451, 1.406, 19.391], [2.739, 1.581, 21.504], [4.597, 0.285, 19.884], [6.304, 6.805, 19.358], [2.737, 2.835, 23.086], [1.178, 5.707, 19.891], [8.046, 7.912, 18.869], [3.043, 4.444, 19.044], [6.238, 4.301, 21.694], [6.238, 6.826, 21.5], [6.085, 1.804, 19.422], [4.444, 5.732, 19.916], [0.753, 3.902, 16.019], [3.873, 4.037, 17.117], [7.988, 0.168, 21.984], [0.986, 5.42, 21.982], [7.767, 0.383, 19.838], [9.56, 2.681, 17.835], [7.987, 1.542, 23.454], [0.988, 0.171, 21.985], [5.212, 2.172, 15.064], [7.989, 5.418, 21.982], [9.74, 6.826, 21.5], [6.237, 8.083, 23.082], [2.738, 9.554, 21.695], [9.685, 5.527, 17.816], [8.203, 4.544, 16.018], [9.491, 7.999, 15.131], [0.318, 2.314, 16.555], [8.044, 5.547, 19.873], [0.762, 8.158, 19.099], [4.622, 9.825, 18.326], [4.829, 3.003, 10.362], [5.242, 0.574, 13.012], [4.902, 2.538, 16.716], [2.739, 5.846, 13.682], [4.954, 9.463, 13.904], [1.224, 9.568, 12.069], [9.96, 5.023, 16.123], [0.275, 8.605, 16.204], [1.696, 3.05, 19.119], [9.473, -0.129, 17.994], [3.505, 5.726, 15.971], [4.073, 4.784, 13.213], [3.386, 3.235, 12.838], [9.974, 1.486, 15.3]]}, "run_times": ["melt and quench of 2 cells with the learned potential PET-MAD, 64 runs (165 atoms): 1,908 to 4,987 s each on 4 vCPUs (AMD EPYC, Intel Xeon).", "r²SCAN relaxation, 128 runs (165 atoms): 108 to 736 s each on 16 vCPUs (AMD EPYC, Intel Xeon).", "HSE06 single point, 4 runs (165 atoms): 373 to 729 s each on 16 vCPUs (AMD EPYC, Intel Xeon)."]}